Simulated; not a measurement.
{"formula": "La4SbNSe2", "space_group": "Cmcm", "property": "relaxed structure and formation energy", "method": {"name": "r²SCAN+rVV10", "program": "dft"}, "notes": ["A learned potential took the relaxation's first steps, and DFT finished it. No distortion of lower symmetry was looked for, except any that an order of spins or orbitals brings, so the crystal may be unstable against one.", "The values with spin–orbit coupling rest on a further run, with no atom moved. All the others leave it out.", "The hull is built from a list of measured and predicted phases of these elements, in the same method. Most of those were relaxed by a learned potential and then loosely by DFT, which in a few left the potential's cell as it was.", "The states at the Fermi level are averaged over about 0.1 eV.", "A label such as La1 counts that element's sites, in the structure's order.", "The formation energy is relative to double hcp La, rhombohedral Sb, N₂ molecules and trigonal Se.", "Our list of phases has no other structure of this formula, so none was compared."], "values": {"formation_energy_eV_per_atom": -1.861, "energy_above_hull_meV_per_atom": 80, "cohesive_energy_eV_per_atom": 5.6, "band_gap_eV": 0.0, "states_at_fermi_level_per_eV_per_atom": 0.56, "unenhanced_sommerfeld_coefficient_mJ_per_K2_per_mol_of_atoms": 1.33, "density_g_per_cm3": 6.15, "volume_Å3_per_atom": 28.66, "magnetic_order": "none", "formation_energy_with_spin_orbit_eV_per_atom": -1.863, "band_gap_with_spin_orbit_eV": 0.0, "states_at_fermi_level_with_spin_orbit_per_eV_per_atom": 0.56, "dimensions_of_bonding": 3, "is_polar": false, "nearest_neighbours_Å": {"La–N": 2.29, "La–Se": 3.01, "La–Sb": 3.34}, "neighbours": {"La1": "4 Se at 3.01 Å and 2 Sb at 4.02 Å [LaSe₄ square]", "La2": "2 N at 2.49 Å (118° apart), 2 Se at 3.03 Å, 2 Sb at 3.34 Å and 4 La at 3.88 Å", "La3": "1 N at 2.29 Å, 3 Se (2 at 3.07 and 1 at 3.11 Å), 2 Sb at 3.36 Å and 3 La (1 at 3.59 and 2 at 3.88 Å)", "Sb": "8 La (2 at 3.34, 4 at 3.36 and 2 at 4.02 Å) [1 more La at 4.58 Å]", "N": "4 La (2 at 2.29 and 2 at 2.49 Å)", "Se": "6 La at 3.01 to 3.11 Å"}, "lowest_mixture_of_other_formulas": [{"formula": "LaSe", "space_group": "Fm-3m", "share_of_atoms": 0.5, "formation_energy_eV_per_atom": -2.274, "structure_is_from": "the Materials Project"}, {"formula": "La2SbN", "space_group": "P4/nmm", "share_of_atoms": 0.5, "formation_energy_eV_per_atom": -1.608, "structure_is_by_analogy": true}], "energy_above_that_mixture_meV_per_atom": 80}, "structure": {"cell": {"a": 4.278, "b": 14.272, "c": 15.022}, "sites": [["La", "4a", 0, 0, 0], ["La", "4c", 0, 0.4207, 0.25], ["La", "8f", 0, 0.2685, 0.6306], ["Sb", "4c", 0, 0.1001, 0.25], ["N", "4c", 0, 0.8312, 0.25], ["Se", "8f", 0, 0.3639, 0.0557]], "relaxed_in": "r²SCAN+rVV10", "before_relaxation": {"source": "a calculated one from the Alexandria database", "space_group": "Cmcm", "cell": {"a": 4.283, "b": 14.326, "c": 15.151}, "sites": [["La", "4a", 0, 0, 0], ["La", "4c", 0, 0.4196, 0.25], ["La", "8f", 0, 0.2688, 0.631], ["Sb", "4c", 0, 0.0997, 0.25], ["N", "4c", 0, 0.8302, 0.25], ["Se", "8f", 0, 0.3637, 0.0557]]}}, "notes_on_the_results": {"notes": ["Through its 4 Se, La1 shares edges with 4 La, and corners with 12 La (La–Se–La 92 to 175°). Through its 2 N and 2 Se, La2 shares edges with 4 La, and corners with 8 La (La–N/Se–La 95 to 170°). Through its 1 N and 3 Se, La3 shares edges with 5 La, and corners with 8 La (La–N/Se–La 88 to 175°). That count leaves out Sb.", "No lower state came from starting with parallel or opposed spins."], "on_the_method": {"known_error": "On compounds with a large volume per atom in our tests, it missed measured formation enthalpies by 0.06 eV per atom and volumes by 1.7% on average. Its competing phases and elements may have used any of our builds. Put on one zero, their energies agreed within 0.13 meV per atom in nine of ten, but about one magnetic run in fifty ended in another state."}}, "run_times": {"relaxation_and_ground_state": ["The learned potential PET-MAD, first guess at the structure, which DFT may not use (16 atoms): 18 s on 4 vCPUs (AMD EPYC).", "r²SCAN+rVV10 single point, 2 runs (16 atoms): 41 s (24 k-points, spin-polarised) and 44 s (80 k-points, light settings) on 4 vCPUs.", "r²SCAN+rVV10 single point, 10 runs: from 10 s (16 atoms, 80 k-points, spin-polarised, light settings) to 44 s (32 atoms, 48 k-points, spin-polarised, light settings) on 16 vCPUs, summing to 3.7 min.", "r²SCAN+rVV10 relaxation (16 atoms, 96 k-points, 6 steps): 27 s on 16 vCPUs (AMD EPYC).", "r²SCAN+rVV10 single point with band energies (16 atoms, 96 k-points, bands at 118 k-points): 63 s on 16 vCPUs (Intel Xeon).", "r²SCAN+rVV10 single point with density of states (16 atoms, 40 k-points, 320-point k-mesh for the density of states): 25 s on 16 vCPUs (Intel Xeon).", "r²SCAN+rVV10+SOC single point with density of states (16 atoms, 40 k-points, 320-point k-mesh for the density of states): 67 s on 16 vCPUs (AMD EPYC).", "Together these used 1.9 vCPU-hours."]}}